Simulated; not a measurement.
{"formula": "LaMg2CrH8", "space_group": "P-3m1", "property": "band gap", "method": {"name": "HSE06, without phonons or spin–orbit coupling", "program": "dft", "known_error": "In our tests on 44 magnetic insulators of 3d metals, HSE06 missed the measured gap, mostly an edge of absorption, by 0.7 eV on average, and was usually too wide."}, "notes": ["Whether the gap is direct is judged in the zone of the magnetic cell, which is twice as large as the crystal's primitive cell and folds its bands.", "HSE06 can open a false gap in a magnetic chalcogenide, pnictide or intermetallic compound of V, Cr, Fe, Co or Ni that is really a metal, or make a real gap far too wide: in one of our tests three times the measured one.", "The remaining notes are on the crystal's structure and ground state.", "r²SCAN can choose the wrong magnetic order, or give one to a crystal that really has none.", "r²SCAN puts the magnetic metals Cr, Fe and Co too low in energy beside many of their compounds, so this crystal's energy above the hull may be too high."], "caution": "The crystal's structure or ground state is in some doubt; see the notes after the results.", "values": {"band_gap_eV": 1.15, "gap_type": "indirect", "least_direct_gap_eV": 1.95, "sizes_of_the_largest_moments_within_atomic_spheres_μB": {"Cr": 0.74}}, "structure": {"cell": {"a": 4.65, "c": 6.109}, "sites": [["La", "1a", 0, 0, 0], ["Mg", "2d", "1/3", "2/3", 0.3855], ["Cr", "1b", 0, 0, 0.5], ["H", "2d", "1/3", "2/3", 0.0597], ["H", "6i", 0.1705, 0.8295, 0.6564]], "relaxed_in": "r²SCAN", "starting_structure": "a calculated one from the Alexandria database"}, "ground_state": {"method": "r²SCAN", "program": "dft", "energy_above_hull_meV_per_atom": 25, "band_gap_eV": 0.16, "magnetic_order": "antiferromagnetic"}, "notes_on_the_results": {"notes": ["The remaining notes are on the crystal's structure and ground state.", "Calculated moments can open a gap as narrow as this crystal's in one that is really a metal, as r²SCAN's do in TaSe₂, though a real gap may also be wider."]}, "run_times": {"this_property": ["HSE06 single point with band energies, 4 runs (24 atoms, 36 k-points, spin-polarised): from 45 s (bands at 3 k-points) to 2.1 min (bands at 11 k-points) on 16 vCPUs (Intel Xeon), summing to 4.5 min."]}}